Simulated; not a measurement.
{"formula": "VAu4", "space_group": "I4/m", "property": "altermagnetism and spin splitting", "method": {"name": "r²SCAN", "program": "dft", "known_error": "Its classing of a given order agreed with a second analysis for all 137 antiferromagnets in our tests, so it is as sure as the calculated order and structure."}, "notes": ["These values belong to the calculated collinear order, which may well not be the real one, and another order would have others.", "The values leave out spin–orbit coupling.", "The remaining notes are on the crystal's structure and ground state.", "r²SCAN can give a metal moments that are too large, or that the real one lacks, and can choose the wrong order."], "caution": "The crystal's structure or ground state is in some doubt; see the notes after the results.", "structure": {"cell": {"a": 6.528, "c": 3.997}, "sites": [["V", "2a", 0, 0, 0], ["Au", "8h", 0.2052, 0.3971, 0]], "relaxed_in": "r²SCAN", "starting_structure": "a calculated one from the Materials Project"}, "values": {"is_altermagnet": false, "largest_spin_moment_within_a_sphere_μB": 2.39}, "measured": ["Measured: ordered moment 1 μB (for V, pulsed-field magnetization)."], "ground_state": {"method": "r²SCAN", "program": "dft", "energy_above_hull_meV_per_atom": 17, "magnetic_order": "antiferromagnetic"}, "notes_on_the_results": {"notes": ["In the calculated order, spins are opposed in all of the V–V pairs at 4.00 Å and in half at 5.03 Å. The real crystal's pattern can be another.", "It isn't an altermagnet, since a translation takes one spin's atoms to the other's, which makes the two spins' bands the same at every k-point. None of the orders that were searched is one.", "The remaining notes are on the crystal's structure and ground state.", "In its magnetic order, a distortion strains the crystal by up to 0.4%, which is averaged out in the structure that is given."]}}